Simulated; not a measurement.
{"formula": "ZrCo", "space_group": "Pm-3m", "property": "relaxed structure and ground state", "method": {"name": "r²SCAN+D4", "program": "dft", "in_general": "The crystal is relaxed with density functional theory in a plane-wave PAW code, using r²SCAN+D4, with spin. That is r²SCAN, a meta-GGA functional, with the D4 correction for dispersion forces. DFT starts from a learned potential's guess (PET-MAD or PET-OMat) where that lies near the starting structure, and from the starting structure too where the guess goes far. A few collinear magnetic orders are tried wherever a moment survives, and the relaxation keeps the starting symmetry unless such an order lowers it. All this is at 0 K, for perfectly ordered crystals, without zero-point energy, spin–orbit coupling or a Hubbard U. D4 adds an attraction between pairs of atoms, whose strength goes by their elements, their numbers of neighbours and their estimated charges, and a term for triples. For many elements the pairs' strength can change abruptly with the number of neighbours, which put steps of up to 40 meV per atom in the energies of their measured crystals as we scaled the cells. Such steps turned up with Be, Na, Mg, K, Ca, Cr, Mn, Fe, Co, Ni, Rb, Sr, Tc, Ru, Pd, In, Sn, Cs, Ba, Eu, Re, Os, Tl and Pb, though seldom with some of them. Smaller ones, of up to about 7 meV per atom, also turned up with some of the other elements, most often Mo and W.", "caveats": ["In our tests, without D4, r²SCAN made most magnetic metals' net moments too large, a few by over half. A weak moment can be several times too large, and even a large one may not be real.", "r²SCAN puts the magnetic metals Cr, Fe and Co too low in energy beside many of their compounds, so one that has been made can seem unstable, most of all where that element is among its competing phases. In our tests, the formation energies of CoSb, Co₂P, Zr₂Co, HfCo₂, FeGe, FeSi and Cr₃Si lay about 0.1 to 0.2 eV per atom above measured ones, but those of Pt's alloys with Cr or Fe (CrPt₃, FePt, FePt₃ and Fe₃Pt) lay about as far below."]}, "notes": ["r²SCAN puts the magnetic metals Cr, Fe and Co too low in energy beside many of their compounds, so one that has been made can seem unstable, most of all where that element is among its competing phases. In our tests, the formation energies of CoSb, Co₂P, Zr₂Co, HfCo₂, FeGe, FeSi and Cr₃Si lay about 0.1 to 0.2 eV per atom above measured ones, but those of Pt's alloys with Cr or Fe (CrPt₃, FePt, FePt₃ and Fe₃Pt) lay about as far below.", "In our tests, without D4, r²SCAN made most magnetic metals' net moments too large, a few by over half. A weak moment can be several times too large, and even a large one may not be real.", "The dispersion term of r²SCAN+D4 can change abruptly with an atom's number of neighbours. As we scaled measured crystals' cells, this put steps of up to 9 meV per atom in the energies of some with Co. We didn't check this crystal or its elements' references for such a step. One could make its cell and energy wrong."], "values": {"volume_Å3_per_atom": 16.43, "density_g_per_cm3": 7.59, "formation_energy_eV_per_atom": -0.306, "band_gap_eV": 0.0, "magnetic_order": "ferromagnetic", "net_spin_moment_μB_per_formula_unit": 0.99, "largest_atomic_spin_moment_μB": 1.49}, "structure": {"cell": {"a": 3.203}, "sites": [["Zr", "1a", 0, 0, 0], ["Co", "1b", 0.5, 0.5, 0.5]], "relaxed_in": "r²SCAN+D4", "starting_structure": "a measured one from the Crystallography Open Database", "before_relaxation": {"space_group": "Pm-3m", "cell": {"a": 3.194}, "sites": [["Zr", "1a", 0, 0, 0], ["Co", "1b", 0.5, 0.5, 0.5]]}}, "measured": ["Measured at an unlisted temperature: a = 3.194 Å (Vestnik Moskovskogo Universiteta, Khimiya 23, 35, 1968; COD 1524036). The relaxed volume is 0.8% larger."], "notes_on_the_results": {"notes": ["Relaxed ZrCo: space group Pm-3m, 2 atoms in the primitive cell, 16.43 Å³ per atom, 7.59 g/cm³", "Neighbours: Zr has 8 Co at 2.77 Å and 6 Zr at 3.20 Å. Co has 8 Zr at 2.77 Å and 6 Co at 3.20 Å.", "Formation energy: −0.306 eV per atom, from ω-Zr (space group P6/mmm; r²SCAN+D4 puts this form 13 meV per atom lower than hcp Zr) and ferromagnetic fcc Co (space group Fm-3m; r²SCAN+D4 puts this form 26 meV per atom lower than hcp Co).", "Magnetism: ferromagnetic, with a net moment of 0.99 μB per formula unit (μ₀M = 0.350 T). The moments within atomic spheres, whose radii are about 0.4 of each atom's shortest bond and so grow with it, are Zr −0.21, Co 1.49 μB.", "This is the lowest state found from six collinear starts. On the structure relaxed from parallel spins, rougher runs with fewer k-points give the states these energies in meV per Co, by the share of Co–Co pairs that are opposed: parallel, 0; 1/6 at 3.20 Å, +21; 1/3 at 3.20 Å, +73; 2/3 at 3.20 Å, +106; all at 3.20 Å, +135. With each relaxed and with the full k-points, the best other state lies 16.6 meV per Co higher. The best other state turns over less often than the simplest orders do, as with two layers up and two down, or unevenly, as with one spin in four. The lowest of those simplest orders lies at +74 meV per Co with the full k-points. The list leaves out the state without moments, which lies at +400.", "Band gap (r²SCAN+D4): none, so it is a metal. The density of states at the Fermi level, averaged over about 0.1 eV, is 0.52 per eV per atom. Its spin polarisation is 56%, in favour of the majority spin."]}, "run_times": {"this_calculation": ["The learned potential PET-OMat, first guess at the structure, which DFT may not use (2 atoms): 5 s on 4 vCPUs (AMD EPYC).", "r²SCAN+D4 single point, 8 runs: from 2 s (2 atoms, 256 k-points, spin-polarised) to 21 s (8 atoms, 512 k-points, spin-polarised, light settings) on 4 vCPUs (AMD EPYC), summing to 65 s.", "r²SCAN+D4 single point (8 atoms, 1,728 k-points, spin-polarised): 29 s on 16 vCPUs (AMD EPYC).", "r²SCAN+D4 relaxation, 2 runs (2 atoms, spin-polarised): 25 s (2,916 k-points, 5 steps) and 29 s (6,912 k-points, 4 steps) on 4 vCPUs (AMD EPYC).", "r²SCAN+D4 relaxation, 2 runs (spin-polarised): 20 s (8 atoms, 256 k-points, 7 steps) and 23 s (4 atoms, 3,150 k-points, 5 steps) on 16 vCPUs (AMD EPYC).", "r²SCAN+D4 single point with band energies (2 atoms, 6,912 k-points, bands at 231 k-points, spin-polarised): 16 s on 4 vCPUs (AMD EPYC).", "Together these used 29 vCPU-minutes."]}}